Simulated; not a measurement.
{"formula": "IrV3Te8", "space_group": "C2/m", "property": "orbital make-up of the electronic states", "method": {"name": "r²SCAN+rVV10, with Löwdin's projections of the states", "program": "our DFT code", "known_error": "In our tests on 61 crystals, our DFT code and VASP agreed within 0.05 eV on a centre and 1 point on a share nine times in ten, but another choice of orbitals often changes a share by 10 to 60% of itself, and typically moves a centre by 0.1 eV, or by 0.3 for an early metal's d and 0.7 for a metal's p."}, "notes": ["Our DFT code projects the states on free atoms' orbitals, made orthogonal by Löwdin's method, and our own script averages over energy, so counts and shares are approximate.", "A shell's centre is the mean energy of the middle 80% of its filled states, over all its element's atoms, and its marks are the means around their 10% and 90% points. Its count includes its share of the bonds, so a formally empty shell has one too.", "Energies are from the Fermi level, and states are counted down to −12 eV, or −17 for V 3d, Te 5s and Te 5p. A shell may have gaps between its marks, so its centre is a mean and needn't be a level. Weight in a distant band can pull a mark far out, and the centre too.", "Densities of states are of both spins, and are converged to about 5%, except beside narrow peaks and in dips. Those at the Fermi level are averaged over about 0.1 eV, so beside a steep edge they take in its tail.", "The rest of the states lies in shells that aren't named, such as most elements' outer s, or in no orbital, as between the atoms. Most metals' empty p shells aren't projected on, so their neighbours' counts and shares take in part of that weight.", "These states are calculated without spin–orbit coupling, which would split Ir 5d and Te 5p.", "The remaining notes are on the crystal's structure and ground state.", "r²SCAN+rVV10 can give a metal moments that are too large, or that the real one lacks, and can choose the wrong order."], "caution": "The crystal's structure or ground state is in some doubt; see the notes after the results.", "structure": {"cell": {"a": 12.324, "b": 7.448, "c": 14.155, "beta": 106.28}, "sites": [["Ir", "4i", 0.2249, 0, 0.2522], ["V", "4i", 0.2599, 0, 0.7504], ["V", "8j", 0.0176, 0.2196, 0.252], ["Te", "4i", 0.123, 0, 0.3945], ["Te", "4i", 0.1235, 0, 0.8768], ["Te", "4i", 0.3806, 0, 0.6256], ["Te", "4i", 0.3831, 0, 0.1516], ["Te", "8j", 0.1266, 0.2498, 0.1192], ["Te", "8j", 0.1327, 0.2595, 0.6367]], "relaxed_in": "r²SCAN+rVV10", "starting_structure": "a calculated one from the Alexandria database"}, "values": {"filled_shells": {"Ir 5d": {"electrons_per_atom": 8.1, "centre_eV": -3.2, "lower_mark_eV": -5.3, "upper_mark_eV": -1.1}, "V 3d": {"electrons_per_atom": 3.9, "centre_eV": -1.68, "lower_mark_eV": -4.5, "upper_mark_eV": -0.4}, "Te 5s": {"electrons_per_atom": 1.9, "centre_eV": -11.27, "lower_mark_eV": -12.4, "upper_mark_eV": -7.6}, "Te 5p": {"electrons_per_atom": 4.2, "centre_eV": -2.91, "lower_mark_eV": -5.1, "upper_mark_eV": -0.9}}, "states_at_the_fermi_level_per_eV_per_atom": 0.37, "mean_states_per_eV_per_atom_in_ranges_from_the_fermi_level": {"−1.5 to 0 eV": 0.83, "−0.3 to 0 eV": 0.53, "0 to 0.3 eV": 0.27, "0 to 1.5 eV": 0.5}, "shares_at_the_fermi_level_percent": {"Te 5p": 47, "V 3d": 45, "Ir 5d": 4, "Te 5s": 1, "the rest": 2}, "states_at_the_fermi_level_per_eV_per_atom_of_its_element": {"Ir 5d": 0.18, "V 3d": 0.66, "Te 5s": 0.006, "Te 5p": 0.26}}, "ground_state": {"method": "r²SCAN+rVV10", "program": "our DFT code", "energy_above_hull_meV_per_atom": 85, "magnetic_order": "antiferromagnetic"}, "notes_on_the_results": {"notes": ["Within 1.5 eV of the Fermi level the density of states, per eV and atom and averaged over about 0.1 eV, is highest (1.23) at the lower end of that range. Within 1.5 eV of the Fermi level it is lowest (0.22) at +0.25 eV.", "The remaining notes are on the crystal's structure and ground state.", "The crystal's relaxation began in space group R-3m with 12 atoms in the primitive cell, and didn't keep that symmetry.", "Against the structure on which the magnetic orders were first compared, the lowest one's relaxation strains the crystal by up to 3.3% and shifts atoms by up to 0.34 Å."]}, "run_times": {"this_property": ["Our DFT code, r²SCAN+rVV10 single point with density of states (48 atoms, 75 k-points, 486-point k-mesh for the density of states, spin-polarised): 18 min on 16 vCPUs (AMD EPYC)."]}}